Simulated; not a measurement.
{"formula": "ZnTaO3F", "space_group": "P-1", "property": "Seebeck coefficient against doping and temperature", "of": {"carriers": "holes"}, "method": {"name": "Boltzmann equation at a constant relaxation time, on r²SCAN's bands with spin–orbit coupling", "program": "The DFT code and BoltzTraP2 26.3.1", "known_error": "In our only tests with gaps over 1 eV in r²SCAN, on three oxides and TiCoSb, whose gaps reach 2.2 eV, it fell short of all 14 measured coefficients, typically by a third."}, "notes": ["BoltzTraP2 interpolated the bands from 392 k-points that symmetry leaves distinct, and misses further points near the edges by about 1 meV.", "Each mass is that of one parabolic band with as many holes and the same conductivity or Seebeck coefficient.", "The values without an axis are for grains of all orientations side by side. In so low a symmetry the axes are the conductivity's principal ones, which are found anew at each doping and temperature.", "While one sign of carrier conducts, the coefficient depends on how the relaxation time changes with energy, and not on its length. The second set of values has scattering in proportion to the density of states, which in doped crystals missed measurements by more, nearly always falling short, and sometimes had the wrong sign.", "Doping only moves the Fermi level in the static crystal's bands, which is crude at 10²¹ per cm³. Phonon drag and polarons are left out, and whether the crystal can be so doped or so heated isn't calculated.", "The remaining notes are on the crystal's structure and ground state.", "In a wide-gap oxide of Ti, V, Nb, Ta, Mo or W, the gap in r²SCAN is typically 0 to 15% below the measured edge of absorption, by our tests."], "caution": "Some of these results are doubtful; see the notes after them.", "structure": {"cell": {"a": 3.788, "b": 6.655, "c": 6.503, "alpha": 69.05, "beta": 88.51, "gamma": 87.3}, "sites": [["Zn", "2i", 0.1253, 0.3488, 0.2076], ["Ta", "2i", 0.2494, 0.1603, 0.7856], ["O", "2i", 0.212, 0.384, 0.9021], ["O", "2i", 0.2431, 0.3097, 0.4955], ["O", "2i", 0.2504, 0.9191, 0.1417], ["F", "2i", 0.2679, 0.8665, 0.739]], "relaxed_in": "r²SCAN", "starting_structure": "a calculated one from the Open Quantum Materials Database"}, "values": {"net_doping_per_cm3": [1e+18, 1e+19, 1e+20, 1e+21], "seebeck_coefficient_microvolt_per_K": {"300 K": [689, 491, 298, 132], "600 K": [786, 587, 390, 199], "900 K": [834, 636, 438, 243]}, "seebeck_coefficient_with_scattering_by_density_of_states_microvolt_per_K": {"300 K": [604, 406, 212, 53], "600 K": [712, 514, 317, 131], "900 K": [775, 577, 379, 188]}, "seebeck_coefficient_by_axis_microvolt_per_K": {"best conducting": {"300 K": [676, 478, 288, 133], "600 K": [783, 585, 387, 195], "900 K": [830, 632, 434, 239]}, "second": {"300 K": [689, 490, 293, 119], "600 K": [771, 572, 375, 187], "900 K": [826, 628, 431, 244]}, "third": {"300 K": [716, 518, 324, 149], "600 K": [809, 611, 413, 218], "900 K": [850, 651, 452, 248]}}, "conductivity_over_relaxation_time_1e18_per_ohm_m_s": {"300 K": [0.0089, 0.088, 0.86, 7.0], "600 K": [0.0054, 0.054, 0.53, 4.7], "900 K": [0.0038, 0.038, 0.38, 3.5]}, "conductivity_over_relaxation_time_by_axis_1e18_per_ohm_m_s": {"best conducting": {"300 K": [0.011, 0.11, 1.1, 8.8], "600 K": [0.0067, 0.066, 0.66, 5.8], "900 K": [0.0046, 0.046, 0.46, 4.2]}, "second": {"300 K": [0.0097, 0.097, 0.94, 7.1], "600 K": [0.0053, 0.053, 0.52, 4.5], "900 K": [0.0035, 0.035, 0.35, 3.2]}, "third": {"300 K": [0.0055, 0.055, 0.55, 4.9], "600 K": [0.0041, 0.041, 0.41, 3.8], "900 K": [0.0032, 0.032, 0.32, 3.0]}}, "fermi_level_below_the_valence_band_top_eV": {"300 K": [-0.14, -0.08, -0.02, 0.06], "600 K": [-0.36, -0.24, -0.12, 0.01], "900 K": [-0.6, -0.42, -0.24, -0.06]}, "conductivity_mass_in_electron_masses": {"300 K": [3.2, 3.2, 3.3, 4.1], "600 K": [5.2, 5.3, 5.3, 6.0], "900 K": [7.4, 7.5, 7.5, 8.1]}, "seebeck_mass_in_electron_masses": {"300 K": [4.5, 4.6, 4.6, 5.1], "600 K": [4.8, 4.8, 4.8, 4.8], "900 K": [4.7, 4.7, 4.7, 4.6]}, "highest_power_factor_over_relaxation_time_1e10_W_per_m_K2_s": {"300 K": 12, "600 K": 19, "900 K": 21}, "doping_at_that_power_factor_per_cm3": {"300 K": 7e+20, "600 K": 1e+21, "900 K": 1e+21}, "seebeck_coefficient_at_that_power_factor_microvolt_per_K": {"300 K": 151, "600 K": 199, "900 K": 243}, "gap_of_these_bands_eV": 4.72}, "ground_state": {"method": "r²SCAN", "program": "dft", "energy_above_hull_meV_per_atom": 33, "magnetic_order": "none"}, "notes_on_the_results": {"notes": ["The bands have a gap of 4.72 eV, against a gap of 4.74 eV without spin–orbit coupling.", "Within 0.3 eV of their top, the valence bands have maxima at the zone-boundary point k = (0.5, 0.5, 0) (one valley), at the zone-boundary point k = (0.5, 0.5, 0.5) (one valley, 0.03 eV lower), at a point near k = (0.32, 0.05, 0.12) (2 valleys, 0.07 eV lower), at the zone-boundary point k = (0, 0.5, 0) (one valley, 0.10 eV lower) and further off at other points. Here k is in the reciprocal axes of the conventional cell. Valleys with a barrier of under 15 meV between them count as one.", "The highest power factor is sought among the dopings of 10¹⁷ to 10²¹ per cm³ that give the coefficient the carriers' own sign, and leave the Fermi level within 0.5 eV of the gap. At 600 and 900 K it is still rising at one of those limits."]}, "run_times": {"this_property": ["r²SCAN+SOC single point with band energies, 2 runs (12 atoms, 54 k-points): 38 s (bands at 126 k-points) and 72 s (bands at 306 k-points) on 16 vCPUs (Intel Xeon).", "BoltzTraP2, band interpolation and Boltzmann transport (12 atoms, 12 bands, 392 irreducible k-points): 5 s on 4 vCPUs (AMD EPYC).", "BoltzTraP2, band interpolation and search for valleys (12 atoms, 12 bands, 392 irreducible k-points): 3 s on 4 vCPUs (AMD EPYC).", "Together these used 30 vCPU-minutes."]}}